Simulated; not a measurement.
{"formula": "Ba4PtTi2O10", "space_group": "Cmce", "property": "point defect", "of": {"defect": "Pt vacancy"}, "method": {"name": "HSE06 supercell at one k-point, with the atoms held where r²SCAN left them after a search in PBEsol, and corrected for its size", "program": "VASP 6.6.1, with our DFT code for the band gap and the permittivities, and pydefect 0.10.1 for the correction", "known_error": "This sort of defect wasn't checked systematically, but donors' levels deeper than 0.1 eV were 0.3 eV from measured ones on average, and anion vacancies' 0.5 eV; it binds localised holes less deeply than our study in r²SCAN, by up to 2 eV in the widest gaps."}, "notes": ["Charges from +2 to −4 were calculated, in a supercell of 102 atoms whose images lie 11.0 Å apart. There, at one mean-value k-point, away from Γ, VASP relaxed 37 defect structures with PBEsol, and then, with r²SCAN, the best at each charge that the defect held. A relaxation stops, often at its first step in the second functional, once it is predicted to gain under 4 meV more in the first or 8 meV in the second, and that gain is counted. One that runs out of steps may have up to 50 meV left. The size correction (after Kumagai and Oba) uses a static permittivity of 17 to 35 by axis.", "At a charge of −2 or above, the vacancy's holes can bond the anions around it in many ways. So further starting structures brought those anions together, or moved one towards the empty site. The most promising new structures, if any, were also relaxed in r²SCAN, and count where it finds them clearly lower. A still lower one isn't ruled out.", "Only the nearest neighbours are listed, so longer bonds may be left out.", "In such a compound of Pt and Ti, HSE06's gap may be too wide as well as too narrow, and the levels' depths err with it.", "The remaining notes are on the crystal's structure and ground state.", "In our tests on compounds of Rh, Ir, Pd, Pt or Au with oxygen or a halogen, the gap in r²SCAN was typically 30 to 50% narrower than HSE06's, which may itself be too wide.", "With spin–orbit coupling a gap in r²SCAN is usually too narrow, so it needn't be nearer the real one than the gap without."], "caution": "Some of these results are doubtful; see the notes after them.", "structure": {"cell": {"a": 5.786, "b": 13.403, "c": 13.134}, "sites": [["Ba", "8f", 0, 0.0306, 0.3593], ["Ba", "8f", 0, 0.2346, 0.1049], ["Pt", "4a", 0, 0, 0], ["Ti", "8f", 0, 0.1368, 0.8444], ["O", "8e", 0.25, 0.3767, 0.25], ["O", "8f", 0, 0.0352, 0.151], ["O", "8f", 0, 0.2302, 0.351], ["O", "16g", 0.2251, 0.1095, 0.9615]], "relaxed_in": "r²SCAN", "starting_structure": "a calculated one from the Materials Project"}, "values": {"host_band_gap_eV": 3.71, "stable_charges": null, "transition_levels": [{"charges": "+2/0", "above_valence_band_eV": null, "below_conduction_band_eV": null}, {"charges": "0/-3", "above_valence_band_eV": null, "below_conduction_band_eV": null}, {"charges": "-3/-4", "above_valence_band_eV": 1.07, "below_conduction_band_eV": 2.64}]}, "ground_state": {"method": "r²SCAN", "program": "our DFT code", "energy_above_hull_meV_per_atom": 0, "magnetic_order": "none"}, "notes_on_the_results": {"notes": ["VASP then ran HSE06 on six of the defect's structures and on the perfect cell, with the atoms held. Those are the states that were stable in r²SCAN or might become so, and the hybrid hasn't tested any other charge. The valence-band top is the perfect cell's highest level, moved by r²SCAN's step from its k-point to the true top, and the gap of 3.7 eV is HSE06's by our DFT code. These values leave out spin–orbit coupling, which narrows the ground state's gap by 0.11 eV.", "As the Fermi level rises through the gap, the defect's charge seems to go from +2 to 0, then −3, then −4. (+2/0) isn't settled, and came out 0.75 eV above the valence-band top and 2.96 eV below the conduction-band bottom. It takes more than one electron at once (negative U), and there the charge +1 lies 0.11 eV higher. (0/−3) isn't settled: at a charge of −1, its hole might trap itself in so polar a crystal, and no distortion that would trap it was calculated. The charge of 0 may not be stable at all, since the state at a charge of −1 may lie lower. (−3/−4) lies 1.07 eV above the valence-band top and 2.64 eV below the conduction-band bottom.", "Counting from the valence-band top, the study from r²SCAN's energies, in the same gap, has (+2/0) at 0.58 eV; (0/−3) unsettled at 0.91 eV; (−3/−4) at 1.02 eV. That study's energy at a charge of −3 isn't plain r²SCAN's, whose self-interaction tends to spread a carrier. The trapped hole's energy is taken from its orbital, as calculated in the same structure without that carrier.", "At a charge of −4, its 6 nearest O (at first 2.03 Å away) move about 0.15 Å outwards. At a charge of −3, with one unpaired electron and 81% of the atoms' spin on one O, its 6 nearest O (at first 2.03 Å away) move about 0.15 Å outwards. At a charge of 0, one O atom nearby moves 1.6 Å towards the site, and then has 2 O at 1.47 Å. At a charge of +2, one O atom nearby moves 1.5 Å towards the site, and then has 2 O at 1.48 Å, and 5 atoms have between them formed 3 O–O bonds of 1.48 to 1.51 Å.", "At a charge of +1, HSE06 leaves a force of 2.1 eV/Å, net of any in the perfect cell, on an atom of a localised state that misses being stable by 0.11 eV, so that state might gain up to some tenths of an eV by relaxing. With self-interaction taken out, the study in r²SCAN traps a hole 1.02 eV from the valence-band top, at a charge of −3. Methods can differ by half an eV or more on such a carrier, even on one structure.", "These further numbers aren't settled. By HSE06's own states, at +2, +1, 0, −2, −3 and −4, (0/−3) lies 1.06 eV above the valence-band top.", "The remaining notes are on the crystal's structure and ground state.", "The ground state's band edges weren't searched for again with spin–orbit coupling, so its gap with that may be too wide."]}, "run_times": {"this_property": ["Our DFT code, HSE06 single point with band energies (34 atoms, 24 k-points, bands at 1 k-point): 3.3 min on 32 vCPUs (AMD EPYC).", "Our DFT code, r²SCAN single point with band energies (34 atoms, 75 k-points, bands at 4 k-points): 15 s on 16 vCPUs (AMD EPYC).", "Our DFT code, r²SCAN DFPT Γ-point phonons, permittivity and Born charges with their ground state (34 atoms, 30 k-points, further k-points of its own for the field's response): 3.3 min on 16 vCPUs (AMD EPYC).", "pydefect, finite-size charge corrections, 39 runs: 2 to 6 s each on 4 vCPUs, summing to 1.9 min.", "Its runs, timed or not, include those on the perfect crystal, and the semilocal search for the defect's structures."]}}